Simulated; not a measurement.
{"formula": "AgInO2", "space_group": "R-3m", "property": "core-level binding energy in X-ray photoemission", "of": {"line": "Ag 3d5/2"}, "method": {"name": "HSE06 without the valence electrons' spin–orbit coupling, with a core electron taken out of one atom in a supercell of 64 atoms, and the valence electrons relaxed (ΔSCF)", "program": "dft", "known_error": "In our tests without moments, this calculation in HSE06 put 15 measured lines of elements past Ti too low by 0.4 to 2.8 eV, so only differences between one element's crystals should be set against measurements."}, "notes": ["The hole leaves the supercell charged. The DFT code adds 0.41 eV for its periodic images, with the electrons' permittivity of 4.9 to 5.2 that it gives in r²SCAN.", "Counted from the valence band's top, an energy tells as much of that top as of the atom's charge, and a spectrum that is counted from the Fermi level would lie higher.", "The energies are the calculation's own, with no measured line to set their scale. In the supercell, the DFT code's search for a lower state of the electrons was off. Satellites, vibrations and surfaces are left out.", "The remaining notes are on the crystal's structure and ground state.", "r²SCAN puts Cu's and Ag's filled d levels too high, so such a compound's gap is typically 0.8 to 1.5 eV too narrow, and can close."], "values": {"binding_energy_from_the_valence_band_top_eV": 364.77, "counted_from": "the valence band's top"}, "structure": {"cell": {"a": 3.284, "c": 18.951}, "sites": [["Ag", "3a", 0, 0, 0], ["In", "3b", 0, 0, 0.5], ["O", "6c", 0, 0, 0.11]], "relaxed_in": "r²SCAN", "starting_structure": "a measured one from the Crystallography Open Database"}, "ground_state": {"method": "r²SCAN", "program": "dft", "energy_above_hull_meV_per_atom": 0, "magnetic_order": "none"}, "notes_on_the_results": {"notes": ["The same calculation in plain r²SCAN gives 367.54 eV. Part of that difference is the core's own, and alike in all of the element's crystals."]}, "run_times": {"this_property": ["HSE06 single point (4 atoms, 432 k-points): 11 s on 16 vCPUs (AMD EPYC).", "r²SCAN DFPT permittivity and Born charges with their ground state (4 atoms, 578 k-points, further k-points of its own for the field's response): 30 s on 4 vCPUs (AMD EPYC).", "pydefect, image-charge correction: 2 s on 4 vCPUs (AMD EPYC).", "HSE06 ΔSCF core-level binding energy from a ground state and a spin-polarised core-hole run (64 atoms, 3×3×3 k-mesh): 35 min on 32 vCPUs (AMD EPYC).", "r²SCAN single point (4 atoms, 432 k-points): 3 s on 4 vCPUs (AMD EPYC).", "r²SCAN ΔSCF core-level binding energy from a ground state and a spin-polarised core-hole run (64 atoms, 3×3×3 k-mesh): 55 s on 16 vCPUs (AMD EPYC).", "Together these used 19 vCPU-hours."]}}